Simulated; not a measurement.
{"formula": "Rb4CaNp3O12", "space_group": "Im-3m", "property": "magnetic ordering temperature, exchange couplings and magnons", "method": {"name": "r²SCAN+U (U = 1 eV on Np) fit to collinear orders' energies, with a classical Monte Carlo", "program": "The DFT code and UppASD 6.0.2", "known_error": "Our tests had too few crystals with such spins to give its error."}, "notes": ["The couplings are from the energies of collinear orders, with the relaxed crystal held. 11 runs were made, in cells of up to 40 atoms. The k-meshes have 18 to 27 points.", "The Curie–Weiss temperature is much rougher than an ordering temperature, and can have the wrong sign where couplings compete.", "With the same couplings, quantum spins S would have mean-field and Curie–Weiss temperatures (S + 1)/S times as large as these classical ones.", "With a U the couplings and magnons may still be too strong. Classical spins order too low, which can hide that in the temperature.", "The remaining notes are on the crystal's structure and ground state.", "The ground state's moments on neptunium are the spins alone, without the orbital moments that spin–orbit coupling brings. The real moments on neptunium, and their order, may be quite different, or they may vanish.", "With spin–orbit coupling a gap in r²SCAN+U is usually too narrow, so it needn't be nearer the real one than the gap without.", "r²SCAN+U can choose the wrong magnetic order, or give one to a crystal that really has none."], "caution": "The crystal's structure or ground state is in some doubt; see the notes after the results.", "values": {"neel_temperature_K": null}, "structure": {"cell": {"a": 8.621}, "sites": [["Rb", "8c", 0.25, 0.25, 0.25], ["Ca", "2a", 0, 0, 0], ["Np", "6b", 0, 0.5, 0.5], ["O", "12d", 0.25, 0, 0.5], ["O", "12e", 0.2763, 0, 0]], "relaxed_in": "r²SCAN+U (U = 1 eV on Np)", "starting_structure": "a calculated one from the Alexandria database"}, "ground_state": {"method": "r²SCAN+U", "program": "dft", "energy_above_hull_meV_per_atom": 0, "magnetic_order": "antiferromagnetic"}, "notes_on_the_results": {"notes": ["Because of the f moments of Np, none of the figures below is given as a value.", "They are fitted to E = −Σ J e·e over pairs of unit vectors, so a positive J favours parallel spins. There are 5 couplings, out to 8.6 Å, which take in those of longer bonds. Of the couplings, 2 are too small to tell from none, and taken as none. The fit misses the energies by 0.01 meV per spin, where those energies span 16 meV per spin. The spins are Np 1.0 μB, by the orders' net moments. Spin–orbit coupling is left out, and the functional describes the f moments of Np badly, so what follows may be far from the truth.", "The chief couplings in meV, each with the first atom's number of such neighbours and how their spins lie: Np–Np −4.01 (4 at 4.31 Å, opposed), −0.01 (8 at 6.10 Å, parallel), −0.07 (2 at 8.62 Å, parallel).", "All of one atom's couplings add up to: Np +15.8 meV. In such a sum each counts as positive where it favours this order. In the model, parallel spins lie 16 meV per spin above this order, with the structure held.", "In the model this order is stable against every small turn, so no spiral, canting or other order lies lower.", "In a classical Monte Carlo (UppASD) it orders at 39 K, against 61 K in mean field. The Curie–Weiss temperature is −63 K for these classical spins.", "Magnons, by UppASD's linear spin-wave theory without anisotropy: their band is 32 meV wide, and long waves travel at 12 km/s.", "The remaining notes are on the crystal's structure and ground state.", "The ground state's band edges weren't searched for again with spin–orbit coupling, so its gap with that may be too wide."]}, "run_times": {"this_property": ["r²SCAN+U single point, 4 runs (3×3×3 k-mesh, spin-polarised): from 38 s (20 atoms) to 2.1 min (40 atoms) on 4 vCPUs (Intel Xeon), summing to 4.8 min.", "r²SCAN+U single point, 7 runs (40 atoms, spin-polarised): from 35 s (3×3×3 k-mesh) to 91 s (18 k-points) on 16 vCPUs, summing to 6.7 min.", "UppASD, classical Heisenberg Monte Carlo temperature scan with the model's ground state and spin waves (6 spins and 42 couplings per cell, supercells of some thousands of spins): 26 s on 16 vCPUs (AMD EPYC).", "Together these used 2.2 vCPU-hours."]}}